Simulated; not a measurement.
{"material": "Y on AlGaSb₂(001)", "family": "semiconductors under one contact", "design": {"semiconductor": "AlGaSb2", "face": "(001)", "contact": "Y"}, "name": "Y on AlGaSb₂(001)", "semiconductor": "AlGaSb2", "semiconductor_face": "(001)", "contact": "Y", "contact_structure": "hcp", "contact_space_group": "P6_3/mmc", "spin": "none, so any magnetic order is left out", "terminating_element": null, "segregated_element": null, "method": "Periodic cells of alternating semiconductor and contact, each with two interfaces and its own orientation of the contact, which takes the strain. The learned potential PET-MAD chose each cell's endings and arrangement. Our DFT code then relaxed all but the semiconductor's middle in r²SCAN (PAW, 480 eV). A barrier joins r²SCAN's Fermi level to the bulk's HSE06 band edges through the electrostatic potential in that middle, with spin–orbit coupling in the valence edge. It and the interface energy are means of the cell's two interfaces. The interface energy is against the bulk semiconductor and the strained contact, whose strain energy is the learned potential's, at the chemical potentials given, which are in the middle of any range that is left free, and against the pure element for any added atoms. That with no reservoir has each cell at the potentials that favour it least, of those that the two crystals allow with the difference between the two mixed elements held as given. A relaxation has settled once its forces are under 0.12 eV/Å and the next step promises under 0.03 eV, or once they are under 0.35 eV/Å and two steps have gained under 0.03 eV.", "check_against_measurements": {"summary": "The calculated electron barriers were compared with 84 published values, for cleanly laid metals and a few silicides on 16 semiconductors, and their difference between two semiconductors under one contact was 0.42 eV off (root mean square), or 0.38 eV without two partly finished cases. Diamond, SiC, GaN and ZnO were then set aside, as their barriers had been 0.6 to 1.2 eV off in separate checks of changing the contact, and on the other eleven it was 0.30 eV off, against 0.58 eV for predicting none, with barriers that were 0.16 eV too low on average, and nearly 0.4 eV on ZnS, ZnTe and CdTe. The difference between two contacts on one III–V crystal was worse than predicting none, and so was that between two nitrides or other such compounds on Si or Ge. On Ge, counting a later comparison, six of the seven contacts that were calculated under 0.35 eV measure 0.49 to 0.60. The ordered alloys, InAs, GaSb, AlSb, AlP, BP, BAs, BeTe, CdSe, the polar faces of CdS, compound contacts on any of these but Si and Ge, hole barriers, interface energies and the effect of changing the face are unchecked.", "properties": {"electron barrier": {"bar": "missed, with an error in a change of 0.42 eV, against a bar of 0.40 and 1.50 for predicting no change, once two partly finished cases are counted", "least_change_taken_as_resolved": "0.45 eV"}}, "failed": {"a barrier's change between two contacts on one III–V crystal": "an error in a change of 0.22 eV, against a bar of 0.40 and 0.17 for predicting no change", "a barrier's change between two nitrides or other such compounds on Si or Ge": "an error in a change of 0.36 eV, against a bar of 0.40 and 0.26 for predicting no change"}}, "notes": ["every interface is clean and at 0 K; the search lets the outer 3 to 4 Å of each crystal mix, which for a reactive metal can take up most or all of the contact, as that may be only 11 Å thick", "the search is short and can miss the lowest arrangement, and the barriers have no image lowering or band bending", "the k-mesh is shifted to leave out the zone's centre, so states at a band's very edge aren't sampled; a negative barrier means that the Fermi level lies in the band, and its size is rough", "VASP supplied the band edges' small steps from the k-mesh to the true extrema, and the spin–orbit shift", "the two mixed elements' chemical potentials differ as the energies of formation of AlSb and GaSb do, or as nearly as the contact allows", "AlGaSb₂ is an ordered crystal, which stands for the alloy with equal parts", "a parent compound's calculated gap is 0.2 to 0.4 eV too narrow, so this crystal's is probably narrower than the real alloy's"], "caution": "Some of these results are doubtful; see the notes after them.", "electron_barrier_eV": 0.2, "hole_barrier_eV": 0.65, "hse06_band_gap_eV": 0.85, "interface_energy_J_per_m2": -2.36, "interface_energy_with_no_reservoir_J_per_m2": -2.17, "values_are": "means over the cells", "cells_without_a_result": 0, "barrier_standard_error_eV": 0.22, "barrier_standard_error_is": "from the difference between a cell's two interfaces", "chemical_potentials_against_the_elements_eV": {"Al": -0.3, "Ga": -0.23, "Sb": -0.23, "Y": 0.0}, "cells": [{"contact_face": "(0001)", "contact_strains_percent": [0.4, -3.4], "area_angstrom2": 57.0, "formula": "Al12Ga12Sb30Y25", "electron_barrier_eV": 0.2, "hole_barrier_eV": 0.65, "interface_energy_J_per_m2": -2.36, "rough_electron_barriers_at_the_semiconductors_upper_and_lower_faces_from_the_field_in_its_middle_eV": [-0.02, 0.42], "k_mesh": [4, 4, 1], "largest_force_eV_per_angstrom": 0.111, "relaxation_settled": true, "thickest_mixed_layer_angstrom": 3.4, "contact_atoms": 25, "contact_atoms_over_3.6_angstrom_from_the_semiconductors": 5, "structure_from_the_learned_potential": {"lattice_angstrom": [[4.358, 4.358, 0.0], [-8.716, 4.358, 0.0], [2.172, 2.35, 41.051]], "species": ["Y", "Y", "Y", "Y", "Y", "Sb", "Sb", "Sb", "Y", "Y", "Y", "Sb", "Y", "Sb", "Y", "Al", "Al", "Al", "Sb", "Sb", "Sb", "Ga", "Ga", "Ga", "Sb", "Sb", "Sb", "Al", "Al", "Al", "Sb", "Sb", "Sb", "Ga", "Ga", "Ga", "Sb", "Sb", "Sb", "Al", "Al", "Al", "Sb", "Sb", "Sb", "Ga", "Ga", "Ga", "Sb", "Sb", "Sb", "Al", "Al", "Al", "Sb", "Sb", "Sb", "Ga", "Ga", "Ga", "Y", "Y", "Y", "Sb", "Y", "Y", "Sb", "Sb", "Sb", "Y", "Y", "Y", "Y", "Y", "Y", "Y", "Y", "Y", "Y"], "cartesian_positions_angstrom": [[1.341, 4.737, -18.167], [-2.079, 3.835, -17.956], [-5.696, 3.023, -17.999], [-4.687, 6.348, -17.861], [0.418, 1.292, -17.836], [-4.077, 3.941, -15.549], [0.132, 3.635, -15.417], [-4.139, 8.02, -15.249], [-2.051, 1.514, -15.048], [-6.34, 5.828, -14.41], [-1.867, 6.047, -14.44], [-2.349, 1.323, -12.2], [-0.099, 3.494, -12.218], [-5.498, 3.779, -12.12], [-4.268, 8.186, -12.053], [-6.502, 6.141, -11.262], [-2.151, 5.748, -10.952], [-2.378, 3.08, -10.238], [-4.401, 6.453, -9.414], [0.088, 2.216, -9.291], [-0.195, 6.482, -9.115], [-4.405, 4.354, -7.684], [-0.002, -0.061, -7.774], [0.057, 4.329, -7.632], [-6.537, 4.358, -6.152], [2.179, 4.358, -6.152], [-2.179, 4.358, -6.152], [-2.179, 6.537, -4.608], [-6.537, 6.537, -4.608], [-2.179, 2.179, -4.608], [-4.358, 2.179, -3.064], [-4.358, 6.537, -3.064], [0.0, 2.179, -3.064], [-4.358, 4.358, -1.532], [0.0, 0.0, -1.532], [0.0, 4.358, -1.532], [-6.537, 4.358, 0.0], [2.179, 4.358, 0.0], [-2.179, 4.358, 0.0], [-2.179, 6.537, 1.544], [-6.537, 6.537, 1.544], [-2.179, 2.179, 1.544], [-4.358, 2.179, 3.088], [-4.358, 6.537, 3.088], [0.0, 2.179, 3.088], [-4.358, 4.358, 4.62], [0.0, 0.0, 4.62], [0.0, 4.358, 4.62], [-6.537, 4.358, 6.152], [2.179, 4.358, 6.152], [-2.179, 4.358, 6.152], [-2.22, 6.556, 7.654], [-6.627, 6.54, 7.687], [-2.18, 2.158, 7.687], [-4.403, 6.772, 9.196], [-0.038, 6.321, 9.213], [-0.046, 2.111, 9.387], [-3.312, 4.379, 9.974], [-8.717, 4.343, 11.293], [-0.074, 4.241, 11.318], [-6.52, 6.472, 11.656], [-2.321, 2.133, 11.722], [-2.153, 6.528, 11.732], [-4.415, 4.381, 12.475], [-4.454, 8.614, 14.139], [-0.064, 4.208, 14.151], [-6.688, 6.393, 14.889], [-2.277, 1.972, 14.898], [-1.87, 6.81, 14.929], [-3.923, 4.7, 15.414], [2.572, 3.701, 17.368], [-0.618, 2.535, 17.38], [-6.941, 4.312, 17.386], [0.004, 6.125, 17.371], [-4.08, 7.365, 20.306], [-4.905, 3.863, 20.153], [1.999, 5.541, 20.242], [1.215, 2.051, 20.273], [-1.517, 4.75, 20.158]]}, "structure_relaxed_in_r2scan": {"lattice_angstrom": [[4.358, 4.358, 0.0], [-8.716, 4.358, 0.0], [2.112, 2.41, 41.055]], "species": ["Y", "Y", "Y", "Y", "Y", "Sb", "Sb", "Sb", "Y", "Y", "Y", "Sb", "Y", "Sb", "Y", "Al", "Al", "Al", "Sb", "Sb", "Sb", "Ga", "Ga", "Ga", "Sb", "Sb", "Sb", "Al", "Al", "Al", "Sb", "Sb", "Sb", "Ga", "Ga", "Ga", "Sb", "Sb", "Sb", "Al", "Al", "Al", "Sb", "Sb", "Sb", "Ga", "Ga", "Ga", "Sb", "Sb", "Sb", "Al", "Al", "Al", "Sb", "Sb", "Sb", "Ga", "Ga", "Ga", "Y", "Y", "Y", "Sb", "Y", "Y", "Sb", "Sb", "Sb", "Y", "Y", "Y", "Y", "Y", "Y", "Y", "Y", "Y", "Y"], "cartesian_positions_angstrom": [[1.397, 4.686, -18.186], [-2.075, 3.751, -17.969], [-5.608, 2.946, -17.955], [-4.657, 6.33, -17.839], [0.452, 1.239, -17.799], [-4.053, 3.984, -15.503], [0.105, 3.646, -15.438], [-4.123, 8.034, -15.241], [-2.073, 1.499, -15.06], [-6.339, 5.87, -14.376], [-1.831, 6.092, -14.329], [-2.379, 1.265, -12.201], [-0.13, 3.449, -12.245], [-5.379, 3.902, -12.111], [-4.252, 8.146, -12.078], [-6.51, 6.13, -11.214], [-2.138, 5.76, -11.033], [-2.429, 3.09, -10.3], [-4.374, 6.459, -9.396], [0.06, 2.214, -9.27], [-0.225, 6.485, -9.11], [-4.416, 4.347, -7.683], [0.003, -0.057, -7.774], [0.054, 4.328, -7.642], [-6.537, 4.358, -6.152], [2.179, 4.358, -6.152], [-2.179, 4.358, -6.152], [-2.179, 6.537, -4.608], [-6.537, 6.537, -4.608], [-2.179, 2.179, -4.608], [-4.358, 2.179, -3.064], [-4.358, 6.537, -3.064], [0.0, 2.179, -3.064], [-4.358, 4.358, -1.532], [0.0, 0.0, -1.532], [0.0, 4.358, -1.532], [-6.537, 4.358, 0.0], [2.179, 4.358, 0.0], [-2.179, 4.358, 0.0], [-2.179, 6.537, 1.544], [-6.537, 6.537, 1.544], [-2.179, 2.179, 1.544], [-4.358, 2.179, 3.088], [-4.358, 6.537, 3.088], [0.0, 2.179, 3.088], [-4.358, 4.358, 4.62], [0.0, 0.0, 4.62], [0.0, 4.358, 4.62], [-6.537, 4.358, 6.152], [2.179, 4.358, 6.152], [-2.179, 4.358, 6.152], [-2.224, 6.555, 7.67], [-6.633, 6.538, 7.686], [-2.2, 2.155, 7.714], [-4.414, 6.783, 9.176], [-0.06, 6.317, 9.218], [-0.034, 2.132, 9.386], [-3.282, 4.386, 9.905], [-8.711, 4.363, 11.283], [-0.059, 4.221, 11.385], [-6.522, 6.506, 11.667], [-2.307, 2.151, 11.741], [-2.12, 6.493, 11.739], [-4.418, 4.399, 12.405], [-4.394, 8.665, 14.149], [-0.058, 4.186, 14.165], [-6.638, 6.415, 14.904], [-2.273, 1.948, 14.928], [-1.884, 6.77, 14.951], [-3.954, 4.675, 15.302], [2.552, 3.73, 17.36], [-0.58, 2.475, 17.39], [-6.946, 4.294, 17.375], [-0.011, 6.081, 17.347], [-4.052, 7.395, 20.325], [-4.881, 3.884, 20.183], [2.001, 5.548, 20.258], [1.249, 2.068, 20.296], [-1.522, 4.766, 20.153]]}}], "notes_on_the_results": {"notes": ["in cell 1 the two interfaces together are rich in the semiconductor's anions, as the search could choose among a face's endings and add atoms; a real contact with fewer to draw on could have another barrier", "at electron barriers under 0.15 eV the Fermi level is inside r²SCAN's own conduction band, whose electrons may hold the barrier up", "in its cell the two crystals have mixed, so the interface isn't abrupt: the barrier there is that of the mixed layer found, and not of the contact's own crystal and face, and the interface energy includes the heat of that reaction, as far as this thin cell and short search let it go", "the search could add or remove atoms at the chemical potentials given, as if from a reservoir, and the interface energy includes what that gained; had the two crystals been their only source, with pure elements left over or the alloy's proportions shifted, the same cells would give −2.17 J/m², or less if those elements reacted in turn", "along (001) this ordered alloy is a stack of pure planes, and the search tried only three of each face's four endings, so which parent compound's layer meets the contact, and a surplus of up to a plane, may come from that limit or from only a slight preference"]}, "run_times": ["structure search with the learned potential PET-MAD (79 atoms): 321 s on 16 vCPUs (Intel Xeon).", "r²SCAN relaxation in our DFT code (79 atoms): 169 s on 16 vCPUs (Intel Xeon).", "r²SCAN single point in our DFT code (79 atoms): 224 s on 16 vCPUs (AMD EPYC)."]}